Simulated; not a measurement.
{"property": "adsorption energy", "adsorbate": "SiMe3(NHSiMe3)", "adsorbate_name": "hexamethyldisilazane", "adsorbate_formula": "C6H19NSi2", "surface": "bare CoSi₂(111), ending in a Si–Co–Si trilayer", "series": ["Adsorption of trimethylsilyl compounds, Me3SiX, on bare CoSi₂(111), ending in a Si–Co–Si trilayer, changing the group X", "Adsorption of SiMe3(NHSiMe3) on bare silicides and aluminides, changing the compound"], "definition": "The energy of the slab with one adsorbate, less those of the relaxed clean slab and the free adsorbate, so that a negative one means binding. It has no zero-point, thermal or spin–orbit term.", "method": "Plane-wave PAW DFT, with a dipole correction and Gaussian smearing of 0.2 eV, extrapolated to none. r²SCAN+rVV10 relaxed the slabs at a cutoff of 570 eV with a shifted 3×3 mesh. rev-vdW-DF2 and vdW-DF2 each relaxed the lowest structure and its references again, with no search of its own (so a looser form may be lower in it) and with the slab scaled to its own lattice, at 510 eV (570 for vdW-DF2). The free adsorbate is in a box, at Γ with 0.01 eV of smearing, relaxed from a conformer that the learned potential OrbMol chose. The DFT code's cutoffs are the middle of a smooth edge, and its single points have its search for lower electronic states. The slab's runs have no spin.", "slab": "The slab was cut from the bulk crystal, with 3 Si–Co–Si trilayers. The lowest is held at the bulk's places. Its cell has 54 Si and 27 Co, and one adsorbate on one side, which is 0.91 per nm².", "search": "The learned potential PET-MAD with D3 and another learned potential proposed poses from 240 starts and 48 further moves. DFT took a few steps in 10 trials, and went on to relax 4. The search was for the whole molecule, and didn't look for its reactions, whose products may lie much lower. Starts were put in contact, so a barrier may lie between the gas and a structure here.", "known_errors": "This sort of face wasn't checked against measurements. On others r²SCAN+rVV10 mostly bound small adsorbates too strongly, with mean errors of 23% for atoms, radicals and CO on bare metals, 31% for other molecules there and 41% on bare conducting compounds. Against the RPA on its own structures, on Cu, Ru, Mo and TiN, r²SCAN+rVV10 bound molecules more strongly by 0.42 eV on average (44%, in 38 cases), and atoms and radicals by 0.45 eV (12%, in 17). rev-vdW-DF2 did so by 21% and 13%. In 70 random cases, two searches that were at least as thorough as this one differed by over 0.05 eV in five (by up to 1.2 eV, or about 50%), and in a sixth only one of them found a minimum with the molecule whole. So a lower structure is missed in a few per cent or more. In 25 cases, 1.3 to 2 times the area moved the energy by 0.02 eV on average (1%), and 0.19 at most. On ten metallic faces two more held layers moved CO's and O's energies by 0.06 eV on average (2%), and by 0.13 at most.", "adsorption_energy_eV": {"r²SCAN+rVV10": -0.62, "rev-vdW-DF2": -0.6, "vdW-DF2": -0.57}, "agreement": "The 3 functionals agree on the sign. They span 0.05 eV, or 8% of r²SCAN+rVV10's value.", "log10_of_the_desorption_rate_per_s": {"about": "Only an estimate, which takes the binding energy for the barrier. Its prefactor of 1e16 per second is assumed, and could be off by two or three powers of ten. Each 0.1 eV of error in the energy is about another, and r²SCAN+rVV10 mostly binds too strongly, so the true rate is probably higher, and may lie outside the range. A reaction may come first.", "150 °C": {"r²SCAN+rVV10": 9, "range_over_the_functionals": [9, 9]}, "300 °C": {"r²SCAN+rVV10": 11, "range_over_the_functionals": [11, 11]}}, "in_r²SCAN+rVV10": {"geometry": {"about": "A bond here is a distance within 0.4 Å of the sum of two covalent radii, or 0.3 Å with H.", "binding": "No atom of it is within bonding distance of the surface, and it has no ordinary hydrogen bond.", "pair_that_comes_nearest_to_a_bond_ang": {"adsorbate H to surface Si": 2.94}, "height_of_its_lowest_C_over_the_outermost_Si_ang": 3.36, "largest_move_in_the_slab_but_for_H_ang": {"Co": 0.02}, "shortest_distance_to_its_periodic_images_ang": 3.59}, "parts_of_the_energy_eV": {"straining_the_slab": 0.0, "straining_the_adsorbate": 0.04, "between_its_periodic_images_without_the_slab": -0.02, "joining_the_two_in_those_shapes": -0.64}, "rVV10's_term_within_the_whole_eV": -0.51, "bader_charges_e": {"net_on_the_adsorbate's_atoms": -0.04}, "dipole_of_the_free_adsorbate_debye": 0.47, "work_function_clean_and_covered_eV": [5.33, 5.18], "other_relaxed_structures": [{"binding": "No atom of it is within bonding distance of the surface, and it has no ordinary hydrogen bond.", "energy_from_the_same_zero_eV": -0.59}], "structure": {"about": "In Å, from the slab's nearest atom, with z along the outward normal.", "cell_ang": [[11.259, 0.0, 0.0], [-5.629, 9.75, 0.0], [0.0, 0.0, 32.0]], "adsorbate": ["Si 0.70 4.39 4.16", "C 1.93 5.56 3.36", "H 1.89 5.47 2.27", "H 1.72 6.60 3.62", "H 2.95 5.33 3.68", "C -1.03 4.82 3.59", "H -1.13 4.71 2.51", "H -1.28 5.86 3.84", "H -1.78 4.18 4.06", "C 0.82 4.61 6.01", "H 1.85 4.52 6.37", "H 0.21 3.88 6.55", "H 0.47 5.61 6.28", "C 2.44 1.53 6.02", "Si 2.25 1.60 4.16", "C 1.74 -0.08 3.53", "C 3.90 2.08 3.42", "N 1.01 2.74 3.71", "H 2.84 2.45 6.44", "H 3.14 0.72 6.27", "H 1.49 1.32 6.51", "H 0.78 -0.39 3.95", "H 1.64 -0.09 2.44", "H 2.48 -0.84 3.79", "H 4.68 1.35 3.65", "H 4.24 3.06 3.79", "H 3.83 2.16 2.33", "H 0.39 2.39 2.99"], "nearest_atoms_of_the_slab": ["Si 0.00 0.00 0.00", "Si -1.87 3.25 0.00", "Si 3.76 6.50 0.01", "Si 0.00 6.50 0.00", "Si 5.63 3.25 0.01", "Si 1.88 3.25 0.01", "Si 3.76 0.00 0.00", "Co 1.88 1.08 -0.66", "Co 0.01 4.33 -0.66", "Co 1.88 7.58 -0.65", "Co 5.64 1.08 -0.65", "Co 3.76 4.33 -0.66", "Si 1.89 5.41 -1.44", "Si 3.76 2.16 -1.44"]}}, "as_the_other_functionals_relaxed_it": {"rev-vdW-DF2": {"lattice_longer_by_percent": 0.8, "distance_from_its_H_to_Si_ang": 2.95}, "vdW-DF2": {"lattice_longer_by_percent": 3.1, "distance_from_its_H_to_Si_ang": 3.14}}, "orbital_levels_from_the_vacuum_eV": {"about": "An empty level within 1.2 eV of the vacuum is left out.", "r²SCAN+rVV10": {"free_adsorbate": {"highest_filled": -5.75}}}, "runs_below": "They are those on the slab with its adsorbate, and any that ran out of memory. The references' had like inputs, and are left out with their warnings. The first steps were stopped after six on purpose, which the DFT code can call a failure.", "run_times": ["run in the DFT code that needed more memory, 2 runs: 43 to 473 s each on 8 vCPUs (AMD EPYC).", "relaxations with a learned potential, and not DFT (109 atoms): 40 s on one shared H100.", "search for poses with the learned potential PET-MAD-S 1.6.0 and D3 (109 atoms): 958 s on 16 vCPUs (Intel Xeon).", "r²SCAN+rVV10 first steps from several poses in the DFT code, 3 runs (109 atoms): 793 to 2,583 s each on 8 vCPUs (AMD EPYC, Intel Xeon).", "r²SCAN+rVV10 relaxation, 2 runs (109 atoms): 128 to 148 s each on 8 vCPUs (AMD EPYC).", "r²SCAN+rVV10 single point (109 atoms): 427 s on 16 vCPUs (Intel Xeon).", "r²SCAN+rVV10 single point, 3 runs (109 atoms): 377 to 1,310 s each on 8 vCPUs (AMD EPYC, Intel Xeon).", "rev-vdW-DF2 relaxation (109 atoms): 295 s on 8 vCPUs (Intel Xeon).", "rev-vdW-DF2 single point (109 atoms): 107 s on 8 vCPUs (Intel Xeon).", "vdW-DF2 relaxation (109 atoms): 415 s on 8 vCPUs (AMD EPYC).", "vdW-DF2 single point (109 atoms): 171 s on 8 vCPUs (Intel Xeon)."]}